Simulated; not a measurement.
{"formula": "AgScSeS", "space_group": "Cm", "property": "Bader charges", "method": {"name": "r²SCAN, with Bader's analysis of the density", "program": "our DFT code", "known_error": "In our tests on over 100 crystals, our DFT code's and VASP's mean charges of an element differed by 0.01 e in the median, and by about 0.3 e at most, in perchlorates, where our DFT code's match a calculation with all the electrons."}, "notes": ["A Bader charge is not an oxidation state: in a salt it's usually smaller, and in an alloy it also counts how the atoms share the space.", "Our own script averages the atoms' charges, and gives any maximum of the density on a bond between two like atoms of a non-metal or metalloid to those atoms.", "The remaining notes are on the crystal's structure and ground state.", "r²SCAN puts Cu's and Ag's filled d levels too high, so such a compound's gap is typically 0.6 to 1.1 eV too narrow, and can close."], "values": {"mean_charges_e": {"Ag": 0.45, "Sc": 1.82, "Se": -1.08, "S": -1.19}, "mean_basin_volumes_Å3": {"Ag": 19.5, "Sc": 10.4, "Se": 27.7, "S": 25.6}}, "structure": {"cell": {"a": 6.68, "b": 3.797, "c": 6.596, "beta": 95.66}, "sites": [["Ag", "2a", 0, 0, 0], ["Sc", "2a", 0.0707, 0, 0.5129], ["Se", "2a", 0.7131, 0, 0.2711], ["S", "2a", 0.4201, 0, 0.7208]], "relaxed_in": "r²SCAN", "starting_structure": "a calculated one from the Alexandria database"}, "ground_state": {"method": "r²SCAN", "program": "our DFT code", "energy_above_hull_meV_per_atom": 29, "magnetic_order": "none"}, "run_times": {"this_property": ["Our DFT code, r²SCAN single point with Bader charges (4 atoms, 500 k-points): 13 s on 4 vCPUs (AMD EPYC)."]}}